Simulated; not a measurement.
{"formula": "LiGa3I4", "space_group": "I4/mmm", "property": "refractive index and optical absorption", "method": {"name": "r²SCAN+rVV10 by independent particles, moved to HSE06's gap, without excitons, local fields, phonons or spin–orbit coupling", "program": "dft", "known_error": "In our tests on 54 crystals with direct gaps over 1.2 eV, it missed the refractive index measured below the gap by 3% on average, while Abbe numbers were about a quarter too high, and absorption near the edge was often only half the measured."}, "notes": ["If p, d or f levels of I form a band edge, spin–orbit coupling mixes them, which can brighten a weak or forbidden transition, though not one that parity forbids.", "The onsets share the error of HSE06's gap. In our tests on 31 oxides and halides of Zn, Cd, Ga, In, Ge, Sn or Sb, HSE06's gap was nearly always narrower than the measured one, by 0.55 eV on average.", "Coordinates of k are in the reciprocal axes of the conventional cell.", "The remaining notes are on the crystal's structure and ground state.", "The gap of a halide in r²SCAN+rVV10 is typically 25 to 35% too narrow, by our tests."], "caution": "Some of these results are doubtful; see the notes after them.", "structure": {"cell": {"a": 6.417, "c": 12.709}, "sites": [["Li", "2a", 0, 0, 0], ["Ga", "2b", 0, 0, 0.5], ["Ga", "4d", 0, 0.5, 0.25], ["I", "4c", 0, 0.5, 0], ["I", "4e", 0, 0, 0.2341]], "relaxed_in": "r²SCAN+rVV10", "starting_structure": "a calculated one from the Alexandria database"}, "values": {"refractive_index_at_long_wavelengths": 2.73, "electronic_permittivity": 7.47, "refractive_index_at_589_nm": 3.19, "refractive_index_at_589_nm_by_polarisation": {"across c": 3.23, "along c": 3.12}, "birefringence_at_long_wavelengths": 0.068, "birefringence_at_589_nm": 0.111, "abbe_number": null, "onset_of_direct_absorption_at_1_per_μm_eV": 1.87, "onset_above_band_gap_eV": 0.22, "onset_of_direct_absorption_at_10_per_μm_eV": 2.61, "direct_absorption_at_589_nm_per_μm": 1.9, "efficiency_of_an_ideal_solar_cell_0.5_μm_thick_by_direct_absorption_percent": 22.9}, "ground_state": {"method": "r²SCAN+rVV10", "program": "dft", "energy_above_hull_meV_per_atom": 117, "magnetic_order": "none"}, "notes_on_the_results": {"notes": ["Every transition is moved up by 0.30 eV, which makes the least direct gap 1.65 eV, as in HSE06. That is also its band gap.", "The transition across r²SCAN+rVV10's least direct gap, at the zone-boundary point k = (0.5, 0.5, 0), is weak: its Kane energy 2|p|²/m is 0.89 eV, as a mean over polarisations (1.3 across c and 0.00 along c). The first transition at that point whose mean Kane energy is 1 eV or more lies 0.74 eV higher.", "The polarisations' onsets lie close together: their spread, from where one reaches 1 per μm to where all do, is 0.01 eV.", "Up to 9 eV, the mean ε₂, smoothed by 0.1 eV, has peaks of 13 at 3.8 eV, 9.3 at 4.8 eV and 5.4 at 7.5 eV.", "Light of 589 nm lies above the direct gap, so the index there is the real part of a complex one, which we haven't tested and which can change fast with the wavelength. The mean index rises by 0.4924 from 656 to 486 nm, for an Abbe number of 4.5, which doesn't count, since the crystal absorbs at or near those wavelengths.", "Sunlight (AM1.5G) offers 24.0 mA/cm² above the band gap of 1.65 eV, of which a film 500 nm thick on a mirror, with no reflection at its front, absorbs 18.4. With only the radiative loss of a perfect absorber with that gap, a film's efficiency would be 22.9%."]}, "run_times": {"this_property": ["HSE06 single point with band energies (8 atoms, 75 k-points, bands at 2 k-points): 30 s on 16 vCPUs (Intel Xeon).", "r²SCAN+rVV10 single point with independent-particle optics (8 atoms, 75 k-points, 101 bands, k·p interpolation between the k-points): 60 s on 4 vCPUs (Intel Xeon).", "r²SCAN+rVV10 single point with independent-particle optics (8 atoms, 75 k-points, 1 k-point for the optics, 14 empty bands): 28 s on 4 vCPUs (Intel Xeon).", "Together these used 14 vCPU-minutes."]}}